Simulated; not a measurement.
{"formula": "BaYCo4O7", "space_group": "Cc", "property": "electric field gradients and quadrupole couplings", "method": {"name": "r²SCAN+U (U = 2.3 eV on Co)", "program": "dft", "known_error": "In our tests on 74 crystals, none a known magnet or with a U, 83 quadrupole couplings lay typically 10% from the measured ones, but small ones can be far off, and in four salts with nearly degenerate d orbitals Fe's Mössbauer splittings were mostly 1.6 to 3 times too large."}, "notes": ["The gradients are for atoms at rest. Vzz is the tensor's principal value of largest size. A coupling is the size of eQVzz/h, for the isotope's tabulated quadrupole moment Q (Stone, IAEA, INDC(NDS)-0833, 2021). A site's number counts its element's sites in the structure's order.", "The gradients are those of the magnetic state, whose order, uneven filling of the orbitals or slight distortion can give a site a gradient or an asymmetry that the structure's symmetry forbids. Where it makes a site's atoms differ, the largest is given. An NQR line leaves out the hyperfine field of that order, which would split it.", "The remaining notes are on the crystal's structure and ground state.", "In our tests on oxides, the gap in r²SCAN with a U missed measured ones by 0.5 eV on average, and was about as often too wide as too narrow.", "r²SCAN+U can choose the wrong magnetic order, or give one to a crystal that really has none."], "caution": "Some of these results are doubtful; see the notes after them.", "structure": {"cell": {"a": 6.312, "b": 10.912, "c": 10.292, "beta": 90.78}, "sites": [["Ba", "4a", 0, 0.1642, 0], ["Y", "4a", -0.0023, 0.162, 0.3807], ["Co", "4a", -0.0024, 0.4942, 0.9428], ["Co", "4a", 0.2462, 0.0961, 0.692], ["Co", "4a", 0.2566, 0.4221, 0.1894], ["Co", "4a", 0.4782, 0.1685, 0.1861], ["O", "4a", -0.0076, 0.4966, 0.7499], ["O", "4a", 0.012, 0.0094, 0.766], ["O", "4a", 0.2133, 0.2628, 0.764], ["O", "4a", 0.2244, 0.247, 0.2357], ["O", "4a", 0.2834, 0.1208, 0.5053], ["O", "4a", 0.2803, 0.4497, 0.0042], ["O", "4a", 0.4445, 0.1622, 0.0067]], "relaxed_in": "r²SCAN+U (U = 2.3 eV on Co)", "starting_structure": "a calculated one from the Materials Project"}, "values": {"sites": {"Ba": {"Vzz_1e21_V_per_m2": -6.77, "asymmetry": 0.73, "isotope": "137Ba", "quadrupole_coupling_size_MHz": 38.6, "highest_NQR_line_MHz": 21.0}, "Y": {"Vzz_1e21_V_per_m2": -1.76, "asymmetry": 0.41}, "Co1": {"Vzz_1e21_V_per_m2": -1.12, "asymmetry": 0.6, "Vzz_axis": "at 65° to its shortest bond (to O)", "isotope": "59Co", "quadrupole_coupling_size_MHz": 11.4, "highest_NQR_line_MHz": 2.35}, "Co2": {"Vzz_1e21_V_per_m2": 5.98, "asymmetry": 0.27, "Vzz_axis": "at 61° to its shortest bond (to O)", "isotope": "59Co", "quadrupole_coupling_size_MHz": 60.8, "highest_NQR_line_MHz": 12.9}, "Co3": {"Vzz_1e21_V_per_m2": 1.75, "asymmetry": 0.29, "Vzz_axis": "at 36° to its shortest bond (to O)", "isotope": "59Co", "quadrupole_coupling_size_MHz": 17.8, "highest_NQR_line_MHz": 3.78}, "Co4": {"Vzz_1e21_V_per_m2": 13.6, "asymmetry": 0.67, "Vzz_axis": "at 44° to its shortest bond (to O)", "isotope": "59Co", "quadrupole_coupling_size_MHz": 138, "highest_NQR_line_MHz": 28.1}, "O1": {"Vzz_1e21_V_per_m2": -1.9, "asymmetry": 0.92, "isotope": "17O", "quadrupole_coupling_size_MHz": 1.18, "highest_NQR_line_MHz": 0.316}, "O2": {"Vzz_1e21_V_per_m2": 2.68, "asymmetry": 0.75, "isotope": "17O", "quadrupole_coupling_size_MHz": 1.66, "highest_NQR_line_MHz": 0.457}, "O3": {"Vzz_1e21_V_per_m2": 3.43, "asymmetry": 0.82, "isotope": "17O", "quadrupole_coupling_size_MHz": 2.13, "highest_NQR_line_MHz": 0.58}, "O4": {"Vzz_1e21_V_per_m2": 2.96, "asymmetry": 0.29, "isotope": "17O", "quadrupole_coupling_size_MHz": 1.83, "highest_NQR_line_MHz": 0.541}, "O5": {"Vzz_1e21_V_per_m2": 2.98, "asymmetry": 0.84, "isotope": "17O", "quadrupole_coupling_size_MHz": 1.84, "highest_NQR_line_MHz": 0.5}, "O6": {"Vzz_1e21_V_per_m2": -3.01, "asymmetry": 0.95, "isotope": "17O", "quadrupole_coupling_size_MHz": 1.86, "highest_NQR_line_MHz": 0.497}, "O7": {"Vzz_1e21_V_per_m2": 3.39, "asymmetry": 0.78, "isotope": "17O", "quadrupole_coupling_size_MHz": 2.1, "highest_NQR_line_MHz": 0.576}}}, "ground_state": {"method": "r²SCAN+U", "program": "dft", "energy_above_hull_meV_per_atom": 6, "magnetic_order": "ferrimagnetic"}, "notes_on_the_results": {"notes": ["By Löwdin's projections, Co2's d orbitals hold 7.27 electrons, and dxy + dx²−y² − (dxz + dyz)/2 − dz² is +0.05, with z along the axis of Vzz; Co3's d orbitals hold 7.27 electrons, and dxy + dx²−y² − (dxz + dyz)/2 − dz² is +0.08, with z along the axis of Vzz; Co4's d orbitals hold 7.00 electrons, and dxy + dx²−y² − (dxz + dyz)/2 − dz² is +0.58, with z along the axis of Vzz. These counts move charge from anions to cations, so they compare only between sites with like neighbours, and to about 0.03 electron. A positive imbalance makes Vzz more positive, but uneven p orbitals, which aren't counted, often outweigh it.", "Where the asymmetry is near 1, Vzz's sign and axis say little.", "The remaining notes are on the crystal's structure and ground state.", "The crystal's relaxation moved far from the starting structure.", "The electrons with a U may settle in several states, and this is the lowest that a search found in this cell."]}, "run_times": {"this_property": ["r²SCAN+U single point with electric field gradients (26 atoms, 108 k-points, spin-polarised): 2.5 min on 16 vCPUs (Intel Xeon).", "r²SCAN+U single point (26 atoms, 108 k-points, spin-polarised): 3.2 min on 16 vCPUs (Intel Xeon).", "Together these used 91 vCPU-minutes."]}}